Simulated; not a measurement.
{"formula": "Mn6N", "space_group": "C2/m", "property": "surface energy and work function", "of": {"face": "(1 3 1)", "termination": "3 Mn, with N at 0.12 Å beneath it as cut"}, "method": {"name": "r²SCAN on a slab", "program": "dft", "known_error": "In our r²SCAN tests on four faces of Fe and Ni, work functions were 0.25 to 1.0 eV too low, and Fe's mean surface energy matched measurement; other magnets' are untested."}, "notes": ["The slab was started in the crystal's magnetic order, and no other was tried at the face.", "The surface stress is rough: in our test on one face of a metal, it went from 0.8 to 1.9 N/m with the mesh and the thickness.", "The moments are sizes, for each element's outermost atoms, however deep those lie. Each is within a sphere whose radius is about 0.4 of its atom's shortest bond, so a change in that bond at the face changes the value by that alone.", "The cut breaks 48.9 Mn–Mn (2.64 to 2.90 Å) and 4.7 Mn–N (2.04 Å) bonds per nm², for the two new faces together.", "The slab is bare and stoichiometric. A learned potential (PET-OMat) chose its cut and starting positions, from which r²SCAN relaxed it. A reconstruction may have been missed, and no other thickness was tried.", "The remaining notes are on the crystal's structure and ground state.", "r²SCAN can give a metal moments that are too large, or that the real one lacks, and can choose the wrong order.", "r²SCAN's large moments on Mn made several metals' volumes over 5% too large in our tests."], "caution": "The crystal's structure or ground state is in some doubt; see the notes after the results.", "structure": {"cell": {"a": 4.735, "b": 8.684, "c": 4.486, "beta": 92.25}, "sites": [["Mn", "4i", 0.3173, 0, 0.7375], ["Mn", "8j", 0.188, 0.1669, 0.2582], ["N", "2a", 0, 0, 0]], "relaxed_in": "r²SCAN", "starting_structure": "a calculated one, made by putting other elements into a structure from the Materials Project or the Crystallography Open Database and relaxing it with the learned potential PET-OMat", "slab": {"atoms": 70, "thickness_A": 10.7, "surface_cell": {"a": 6.65, "b": 13.23, "gamma": 102.2}}}, "values": {"surface_energy_J_per_m2": 1.36, "work_function_eV": 4.08, "tensile_surface_stress_averaged_over_directions_N_per_m": 1.0, "outer_atoms_move_out_from_slab_middle_A": {"Mn": {"least": -0.1, "greatest": 0.01}}, "moment_within_spheres_of_topmost_atoms_μB": {"Mn": {"least": 3.34, "greatest": 3.98}}, "their_moment_within_spheres_in_the_crystal_μB": {"Mn": 3.23}}, "ground_state": {"method": "r²SCAN", "program": "dft", "energy_above_hull_meV_per_atom": 6, "magnetic_order": "antiferromagnetic"}, "notes_on_the_results": {"notes": ["The remaining notes are on the crystal's structure and ground state.", "The crystal's relaxation began in space group P-31m with 7 atoms in the primitive cell, and didn't keep that symmetry.", "A non-collinear magnetic order, of which none was calculated, is likely to be lower."]}, "run_times": {"this_property": ["The learned potential PET-OMat, first guess at the structure, which DFT may not use (14 atoms): 17 s on 4 vCPUs (Intel Xeon).", "The learned potential PET-OMat, screening and relaxations of candidate slabs, 3 runs (at most 96 atoms): from 51 s (1 face) to 3.4 min (13 faces) on 16 vCPUs, summing to 5.8 min.", "r²SCAN relaxation in a fixed cell, 5 runs (spin-polarised, cell with vacuum): from 2.2 min (42 atoms, 40 k-points, 7 steps) to 4.4 min (70 atoms, 18 k-points, 7 steps) on 16 vCPUs, summing to 15 min.", "r²SCAN single point, 9 runs (spin-polarised): from 47 s (14 atoms, 1,260 k-points) to 4.4 min (14 atoms, 1,395 k-points) on 16 vCPUs (AMD EPYC), summing to 23 min.", "Together these used 12 vCPU-hours.", "These runs were for 5 cuts of its faces together."]}}